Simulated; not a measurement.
{"formula": "V2WCr3", "space_group": "Cmmm", "property": "relaxed structure and formation energy", "method": {"name": "r²SCAN", "program": "dft", "known_error": "On magnetic metals in our tests, it missed measured formation enthalpies by 0.08 eV per atom and volumes by 2% on average. Its competing phases and elements may have used any of our builds. Put on one zero, their energies agreed within 0.13 meV per atom in nine of ten, but about one magnetic run in fifty ended in another state."}, "notes": ["A learned potential took the relaxation's first steps, and DFT finished it. No distortion of lower symmetry was looked for, except any that an order of spins or orbitals brings, so the crystal may be unstable against one.", "The values with spin–orbit coupling rest on a further run, with no atom moved and the spins started along c. All the others leave it out.", "The hull is built from a list of measured and predicted phases of these elements, in the same method. Most of those were relaxed by a learned potential and then loosely by DFT, which in a few left the potential's cell as it was.", "In our tests the cohesive energies of 22 transition metals missed by 0.4 eV per atom on average, and a compound carries its elements' errors in proportion.", "The states at the Fermi level are averaged over about 0.1 eV.", "A label such as Cr1 counts that element's sites, in the structure's order.", "The formation energy is relative to bcc V, bcc W and antiferromagnetic bcc Cr.", "Our list of phases has no other structure of this formula, so none was compared.", "r²SCAN puts the magnetic metals Cr, Fe and Co too low in energy beside many of their compounds, so one that has been made can seem unstable, most of all where that element is among its competing phases. In our tests, the formation energies of CoSb, Co₂P, Zr₂Co, HfCo₂, FeGe, FeSi and Cr₃Si lay about 0.1 to 0.2 eV per atom above measured ones, but those of Pt's alloys with Cr or Fe (CrPt₃, FePt, FePt₃ and Fe₃Pt) lay about as far below.", "r²SCAN can give a metal moments that are too large, or that the real one lacks, and can choose the wrong order."], "structure": {"cell": {"a": 4.205, "b": 12.53, "c": 2.97}, "sites": [["V", "4i", 0, 0.3316, 0], ["W", "2a", 0, 0, 0], ["Cr", "2c", 0.5, 0, 0.5], ["Cr", "4j", 0, 0.1685, 0.5]], "relaxed_in": "r²SCAN", "before_relaxation": {"source": "a calculated one from the Alexandria database", "space_group": "Cmmm", "cell": {"a": 4.193, "b": 12.501, "c": 2.962}, "sites": [["V", "4i", 0, 0.3319, 0], ["W", "2a", 0, 0, 0], ["Cr", "2c", 0.5, 0, 0.5], ["Cr", "4j", 0, 0.1696, 0.5]]}}, "values": {"formation_energy_eV_per_atom": 0.05, "energy_above_hull_meV_per_atom": 80, "cohesive_energy_eV_per_atom": 4.58, "band_gap_eV": 0.0, "states_at_fermi_level_per_eV_per_atom": 0.73, "unenhanced_sommerfeld_coefficient_mJ_per_K2_per_mol_of_atoms": 1.73, "density_g_per_cm3": 9.38, "volume_Å3_per_atom": 13.04, "magnetic_order": "ferrimagnetic", "kind_of_order_is_decided_in_this_method": true, "net_moment_μB_per_formula_unit": 1.34, "formation_energy_with_spin_orbit_eV_per_atom": 0.053, "band_gap_with_spin_orbit_eV": 0.0, "states_at_fermi_level_with_spin_orbit_per_eV_per_atom": 0.74, "dimensions_of_bonding": 3, "is_polar": false, "nearest_neighbours_Å": {"V–Cr": 2.53, "W–Cr": 2.57}, "neighbours": {"V": "8 Cr (2 at 2.53, 4 at 2.57 and 2 at 2.58 Å), 4 V (2 at 2.93 and 2 at 2.97 Å) and 2 W at 2.98 Å", "W": "8 Cr (4 at 2.57 and 4 at 2.58 Å), 2 W at 2.97 Å and 4 V at 2.98 Å", "Cr1": "4 W at 2.57 Å, 4 V at 2.58 Å and 6 Cr (2 at 2.97 and 4 at 2.98 Å)", "Cr2": "6 V (2 at 2.53 and 4 at 2.57 Å), 2 W at 2.58 Å and 6 Cr (2 at 2.93, 2 at 2.97 and 2 at 2.98 Å)"}, "lowest_mixture_of_other_formulas": [{"formula": "V2W", "space_group": "P-3m1", "share_of_atoms": 0.5, "formation_energy_eV_per_atom": -0.06, "structure_is_from": "Alexandria"}, {"formula": "Cr", "share_of_atoms": 0.5}], "energy_above_that_mixture_meV_per_atom": 80}, "run_times": {"relaxation_and_ground_state": ["The learned potential PET-OMat, first guess at the structure, which DFT may not use (6 atoms): 9 s on 4 vCPUs (AMD EPYC).", "r²SCAN single point, 2 runs (6 atoms, spin-polarised): 21 s (120 k-points) and 34 s (336 k-points, light settings) on 4 vCPUs (AMD EPYC).", "r²SCAN single point, 12 runs (12 atoms, 192 k-points, spin-polarised, light settings): 31 to 63 s each on 16 vCPUs, summing to 9.4 min.", "r²SCAN relaxation, 2 runs (6 atoms): 11 s (1,056 k-points, 4 steps) and 19 s (486 k-points, spin-polarised, 7 steps) on 16 vCPUs (AMD EPYC).", "r²SCAN relaxation (6 atoms, 486 k-points, 6 steps): 12 s on 4 vCPUs (AMD EPYC).", "r²SCAN single point, 25 runs: from 8 s (6 atoms, 384 k-points, light settings) to 40 s (6 atoms, 1,056 k-points, spin-polarised) on 4 vCPUs (AMD EPYC), summing to 8.8 min.", "r²SCAN single point (12 atoms, 528 k-points, spin-polarised): 18 s on 16 vCPUs (AMD EPYC).", "r²SCAN relaxation, with its SCF unconverged (12 atoms, 252 k-points, spin-polarised, 7 steps): 6.1 min on 16 vCPUs (AMD EPYC).", "r²SCAN relaxation (12 atoms, 252 k-points, spin-polarised, 8 steps): 14 min on 16 vCPUs (AMD EPYC).", "r²SCAN single point with band energies (6 atoms, 1,056 k-points, bands at 432 k-points, spin-polarised): 12 s on 16 vCPUs (AMD EPYC).", "r²SCAN single point with density of states (6 atoms, 256 k-points, 2,048-point k-mesh for the density of states, spin-polarised): 15 s on 16 vCPUs (AMD EPYC).", "r²SCAN+SOC single point with density of states (6 atoms, 256 k-points, 2,048-point k-mesh for the density of states): 30 s on 16 vCPUs (AMD EPYC).", "Together these used 9.1 vCPU-hours."]}}